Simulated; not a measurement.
{"formula": "Cs3TeO4F", "space_group": "P-43m", "property": "relaxed structure and formation energy", "method": {"name": "r²SCAN+rVV10", "program": "dft", "known_error": "On compounds with a large volume per atom in our tests, it missed measured formation enthalpies by 0.06 eV per atom and volumes by 1.7% on average. Its competing phases and elements may have used any of our builds. Put on one zero, their energies agreed within 0.13 meV per atom in nine of ten, but about one magnetic run in fifty ended in another state."}, "notes": ["A learned potential took the relaxation's first steps, and DFT finished it. No distortion of lower symmetry was looked for, except any that an order of spins or orbitals brings, so the crystal may be unstable against one.", "The values with spin–orbit coupling rest on a further run, with no atom moved. All the others leave it out.", "The hull is built from a list of measured and predicted phases of these elements, in the same method. Most of those were relaxed by a learned potential and then loosely by DFT, which in a few left the potential's cell as it was.", "The formation energy is relative to bcc Cs, trigonal Te, O₂ molecules and F₂ molecules.", "Our list of phases has no other structure of this formula, so none was compared.", "The gap in r²SCAN+rVV10 is typically 20 to 30% too narrow, by our tests."], "structure": {"cell": {"a": 6.117}, "sites": [["Cs", "3c", 0, 0.5, 0.5], ["Te", "1a", 0, 0, 0], ["O", "4e", 0.1719, 0.1719, 0.1719], ["F", "1b", 0.5, 0.5, 0.5]], "relaxed_in": "r²SCAN+rVV10", "before_relaxation": {"source": "a calculated one, made by putting other elements into a structure from the Materials Project or the Crystallography Open Database and relaxing it with the learned potential PET-OMat", "space_group": "P-43m", "cell": {"a": 6.285}, "sites": [["Cs", "3c", 0, 0.5, 0.5], ["Te", "1a", 0, 0, 0], ["O", "4e", 0.17, 0.17, 0.17], ["F", "1b", 0.5, 0.5, 0.5]]}}, "values": {"formation_energy_eV_per_atom": -1.857, "energy_above_hull_meV_per_atom": 23, "cohesive_energy_eV_per_atom": 3.76, "band_gap_eV": 3.78, "gap_is_direct": false, "least_direct_gap_eV": 3.79, "density_g_per_cm3": 4.42, "volume_Å3_per_atom": 25.44, "magnetic_order": "none", "formation_energy_with_spin_orbit_eV_per_atom": -1.851, "band_gap_with_spin_orbit_eV": 3.75, "least_direct_gap_with_spin_orbit_eV": 3.75, "dimensions_of_bonding": 3, "is_polar": false, "nearest_neighbours_Å": {"Te–O": 1.82, "Cs–O": 3.03, "Cs–F": 3.06}, "neighbours": {"Cs": "4 O at 3.03 Å and 2 F at 3.06 Å", "Te": "4 O at 1.82 Å [TeO₄ tetrahedron]", "O": "1 Te at 1.82 Å and 3 Cs at 3.03 Å", "F": "6 Cs at 3.06 Å"}, "lowest_mixture_of_other_formulas": [{"formula": "Cs2TeO4", "space_group": "Pnma", "share_of_atoms": 0.778, "formation_energy_eV_per_atom": -1.583, "structure_is_from": "the Materials Project"}, {"formula": "CsF", "space_group": "Fm-3m", "share_of_atoms": 0.222, "formation_energy_eV_per_atom": -2.919, "structure_is_from": "the Materials Project"}], "energy_above_that_mixture_meV_per_atom": 23}, "notes_on_the_results": {"notes": ["No moments survive from a start with parallel spins.", "The band gap is indirect, from X to Γ. The least direct gap lies at Γ."]}, "run_times": {"relaxation_and_ground_state": ["The learned potential PET-MAD, first guess at the structure, which DFT may not use (9 atoms): 10 s on 4 vCPUs (AMD EPYC).", "r²SCAN+rVV10 single point, 3 runs (9 atoms): from 5 s (32 k-points) to 11 s (256 k-points) on 4 vCPUs (Intel Xeon), summing to 23 s.", "r²SCAN+rVV10 relaxation (9 atoms, 54 k-points, 5 steps): 10 s on 4 vCPUs (Intel Xeon).", "r²SCAN+rVV10 single point with band energies, 2 runs (9 atoms, 54 k-points): 5 s (bands at 6 k-points) and 6 s (bands at 19 k-points) on 4 vCPUs.", "r²SCAN+rVV10+SOC single point with band energies (9 atoms, 32 k-points, bands at 7 k-points): 10 s on 4 vCPUs (AMD EPYC 9R45).", "Together these used 4.3 vCPU-minutes."]}}